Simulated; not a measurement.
{"material": "amorphous SiO₂/largely crystalline HfO₂ with an oxide layer of 75% Ba and 25% Sr", "family": "dipole layers between amorphous silica and largely crystalline hafnia", "design": {"dopant": "Sr", "codopant": "Ba", "share": 75}, "added_cations_1e14_per_cm2": {"Ba": 5.44, "Sr": 1.81}, "method": "Learned potentials made this structure. NEP89 quenched the two films, and PET-MAD relaxed them, and then, with every mass set to 25 u, melted the middle of the stack at 5000 K, held it at 3200 K for 4.5 ps, cooled it to 1400 K in 9 ps and then to 100 K, and relaxed it. r²SCAN at 500 eV (PAW, Γ point, dipole correction) then relaxed it for up to 12 steps, towards 0.12 eV/Å. Atoms tagged 0 stayed where the potentials put them, and those tagged 2 moved as one body. The undoped stacks' and crystalline oxides' values were calculated beforehand in the DFT code, with the same PAW files. A threshold shift is the vacuum step of a blank, which is the same stack with a layer of HfO₂, less this stack's.", "check_against_measurements": "This method missed its check: for six elements, differences between mean shifts were 0.32 V off, where 0.25 was allowed and predicting no change gives 0.44. That supports a large change's direction, and not its size. The other quantities are unchecked. No measured shift was compared for Ba. Measured with Sr alone, in other stacks: the most negative of five caps of unknown dose (Kirsch et al., Applied Physics Letters, 2008), whose shifts were 0.25 to 0.6 V in size (Sivasubramani et al., VLSI Symposium 2007).", "limits": "There is no silicon channel, gate metal or fixed charge, and the layer was put at the interface by hand. The potentials have no explicit long-range electrostatics. PET-MAD's energies favour large dipoles more than r²SCAN's do, so it probably exaggerates differences between layers. The slab's free faces can set its gap. The melt's height is fixed by an assumed volume for each oxide, which the added thickness mostly repeats.", "note": "This is one small glass. Its step scatters from glass to glass by 0.6 to 1.2 V, depending on the layer, so only the mean of many is a prediction. A state's shares are as the DFT code divides it among the atoms, and another division would give other shares.", "zero_of_the_shifts": "The blank only adds HfO₂ to HfO₂, which should shift nothing, yet its vacuum step lies 0.26 ± 0.05 V from that of the stack with no layer, for an unknown cause. So the zero of these shifts is unsure by about that much, and those from the blank were mostly more negative than the measured ones.", "threshold_shift_of_all_cells_V": {"mean": -1.369, "standard_error": 0.078, "cells": 128, "mean_from_the_stack_with_no_layer": -1.104}, "r2SCAN": {"vacuum_step_hafnia_less_silica_eV": 0.031, "slab_gap_eV": 3.523, "highest_filled_state_shares": {"Si": 0.01, "O": 0.89, "Hf": 0.0, "Ba": 0.07, "Sr": 0.03}, "lowest_empty_state_shares": {"Si": 0.18, "O": 0.66, "Hf": 0.01, "Ba": 0.11, "Sr": 0.03}, "threshold_shift_V": -1.279, "largest_force_left_eV_per_angstrom": 0.199, "dopants": {"Ba": {"effective_coordination_number": 4.74, "oxygen_bond_angstrom": 2.637, "share_of_its_oxygens_on_Si": 0.36, "share_of_its_oxygens_on_Hf": 0.68}, "Sr": {"effective_coordination_number": 4.59, "oxygen_bond_angstrom": 2.491, "share_of_its_oxygens_on_Si": 0.57, "share_of_its_oxygens_on_Hf": 0.29}}, "Si_O_Si_bridges": 44, "oxygens_on_one_Si": 8, "O_O_bonds": 0}, "structure_from_the_learned_potentials": {"cell_angstrom": [10.5, 10.5, 30.0], "elements": "Si O O O O O O Si O Si O O Si O Si Si O O O O O O O Si O Si Si Si O Si O O Si O Si O O O Si Si O O O O O O Si Si O O O O O O Si Si O O O O O Si Si O O O O Si O Si O Si Hf O O Hf O O Hf Hf Hf O O Hf O O Hf O O O O O O Hf Hf O O Hf O O O O O O O O Hf O O Hf O O Hf Hf O O Hf O O O O O O Hf O Hf O O O Hf O O O Hf Hf Hf Hf O O O O O Hf Hf Ba Ba O O O Ba O Ba O O Sr Ba O O Sr Ba", "tags": "1110101010101110100110010101011000111110100101100001110011010011010000012111122211122211212122121112111211122212212212112221211112122121212122221111111111111111", "positions_angstrom": [[8.462, 3.749, 11.837], [4.027, 9.098, 10.013], [1.224, 4.862, 14.994], [4.388, 4.452, 6.32], [0.444, 7.099, 13.817], [7.135, 4.186, 6.253], [2.27, 2.679, 12.005], [8.097, 5.47, 6.629], [7.506, 2.44, 12.273], [2.338, 1.19, 6.065], [6.397, 1.379, 10.05], [5.652, 2.505, 7.698], [5.094, 7.878, 9.857], [6.531, 8.607, 10.233], [1.72, 6.235, 14.309], [0.326, 8.301, 8.69], [6.057, 8.021, 15.925], [5.387, 7.601, 8.298], [7.51, 8.94, 7.231], [8.697, 8.133, 16.458], [2.962, 5.888, 13.162], [2.685, 3.723, 8.033], [7.8, 0.941, 7.822], [1.16, 3.624, 11.163], [9.202, 10.196, 5.676], [6.414, 1.406, 11.661], [0.176, 9.542, 6.007], [2.917, 6.311, 11.596], [9.549, 5.746, 5.928], [3.298, 1.558, 11.392], [7.45, 6.358, 10.258], [5.148, 8.707, 6.036], [6.307, 1.23, 8.469], [0.181, 9.492, 7.622], [2.614, 9.138, 10.743], [8.185, 4.906, 12.842], [9.387, 8.158, 9.57], [4.274, 6.608, 10.651], [7.401, 5.037, 9.345], [5.132, 10.328, 6.292], [10.155, 3.53, 11.774], [1.743, 5.409, 6.092], [5.978, 4.854, 8.534], [1.873, 5.142, 10.984], [0.517, 6.892, 7.899], [3.422, 1.775, 9.79], [6.967, 8.998, 12.798], [0.481, 6.482, 6.325], [0.49, 7.967, 5.54], [2.345, 2.781, 5.607], [3.814, 0.568, 5.747], [5.54, 8.39, 12.991], [1.405, 8.92, 9.709], [2.361, 7.896, 11.767], [2.765, 4.144, 6.462], [6.256, 7.944, 6.967], [7.924, 3.852, 10.282], [6.881, 10.314, 16.346], [8.501, 5.274, 8.204], [4.788, 1.608, 12.08], [6.557, 0.323, 5.63], [7.849, 10.387, 6.56], [7.451, 8.864, 15.756], [8.259, 8.297, 11.946], [1.267, 0.123, 5.435], [1.049, 2.823, 9.736], [5.297, 0.058, 7.918], [2.272, 2.344, 8.778], [1.971, 1.234, 7.648], [5.749, 4.013, 7.144], [7.004, 6.656, 6.349], [7.998, 7.864, 10.396], [10.039, 2.204, 24.13], [2.156, 0.395, 20.855], [4.464, 1.93, 19.278], [0.533, 5.675, 20.381], [10.107, 0.518, 20.398], [3.641, 3.953, 24.556], [2.198, 7.452, 23.035], [4.789, 5.702, 24.122], [3.316, 3.926, 19.14], [3.888, 7.894, 17.476], [7.32, 7.44, 20.875], [10.037, 5.704, 24.138], [6.039, 5.702, 22.538], [6.081, 0.451, 24.504], [0.477, 2.341, 20.278], [1.935, 3.911, 20.819], [8.889, 7.455, 24.565], [4.564, 9.663, 19.391], [8.892, 0.46, 24.564], [9.964, 2.613, 18.407], [8.89, 3.952, 24.56], [4.788, 9.199, 24.128], [0.56, 9.204, 20.388], [0.788, 9.197, 22.553], [7.227, 4.019, 20.905], [8.521, 4.074, 18.598], [9.88, 8.898, 18.72], [0.832, 3.955, 24.503], [7.213, 5.778, 18.839], [4.491, 5.664, 18.84], [7.101, 2.528, 18.778], [3.316, 9.2, 22.741], [9.787, 5.836, 18.564], [1.943, 7.488, 20.903], [3.254, 7.334, 19.316], [8.568, 2.205, 22.741], [0.832, 0.454, 24.503], [7.454, 7.454, 23.031], [7.886, 9.089, 14.193], [3.64, 7.452, 24.555], [10.04, 9.203, 24.14], [5.909, 5.658, 20.384], [8.567, 9.206, 22.754], [3.313, 5.702, 22.739], [5.28, 9.271, 17.442], [0.795, 2.203, 22.547], [6.933, 8.806, 18.69], [6.885, 0.445, 20.827], [0.787, 5.707, 22.551], [3.319, 2.201, 22.746], [6.082, 3.959, 24.503], [6.045, 2.369, 20.461], [3.641, 0.45, 24.559], [6.07, 9.06, 20.528], [3.986, 0.236, 17.002], [1.968, 9.16, 18.844], [9.872, 4.032, 20.492], [7.455, 0.455, 23.036], [9.912, 7.388, 20.67], [8.566, 5.705, 22.75], [6.08, 7.448, 24.499], [8.575, 7.382, 19.1], [7.452, 3.955, 23.031], [3.044, 0.493, 19.034], [4.788, 2.202, 24.135], [4.762, 7.414, 20.658], [6.042, 2.208, 22.552], [8.049, 3.976, 16.698], [0.831, 7.454, 24.513], [6.042, 9.198, 22.546], [2.203, 3.952, 23.03], [2.204, 0.451, 23.032], [5.81, 2.365, 16.627], [8.629, 0.485, 18.27], [3.623, 3.643, 17.144], [4.722, 3.984, 20.638], [2.574, 0.044, 11.624], [4.514, 5.857, 16.154], [2.007, 5.715, 18.943], [1.305, 2.625, 16.224], [6.931, 0.034, 12.282], [1.056, 10.198, 15.053], [0.79, 8.437, 16.695], [9.004, 5.651, 15.0], [2.537, 7.215, 15.317], [1.933, 2.19, 18.775], [10.315, 9.29, 13.282], [3.515, 9.404, 14.381]]}, "structure_after_r2SCAN": {"cell_angstrom": [10.5, 10.5, 30.0], "elements": "Si O O O O O O Si O Si O O Si O Si Si O O O O O O O Si O Si Si Si O Si O O Si O Si O O O Si Si O O O O O O Si Si O O O O O O Si Si O O O O O Si Si O O O O Si O Si O Si Hf O O Hf O O Hf Hf Hf O O Hf O O Hf O O O O O O Hf Hf O O Hf O O O O O O O O Hf O O Hf O O Hf Hf O O Hf O O O O O O Hf O Hf O O O Hf O O O Hf Hf Hf Hf O O O O O Hf Hf Ba Ba O O O Ba O Ba O O Sr Ba O O Sr Ba", "tags": "1110101010101110100110010101011000111110100101100001110011010011010000012111122211122211212122121112111211122212212212112221211112122121212122221111111111111111", "positions_angstrom": [[8.468, 3.689, 11.916], [4.073, 9.06, 10.068], [2.017, 4.427, 14.979], [4.388, 4.452, 6.32], [1.252, 6.815, 14.178], [7.135, 4.186, 6.253], [2.255, 2.577, 12.004], [8.097, 5.47, 6.629], [7.541, 2.328, 12.237], [2.338, 1.19, 6.065], [6.419, 1.306, 10.051], [5.652, 2.505, 7.698], [5.155, 7.867, 9.864], [6.585, 8.599, 10.234], [2.529, 5.855, 14.444], [0.326, 8.301, 8.69], [7.294, 7.658, 16.027], [5.387, 7.601, 8.298], [7.51, 8.94, 7.231], [9.94, 8.227, 15.926], [3.47, 5.718, 13.047], [2.685, 3.723, 8.033], [7.8, 0.941, 7.822], [1.194, 3.579, 11.185], [9.202, 10.196, 5.676], [6.419, 1.302, 11.668], [0.176, 9.542, 6.007], [3.074, 6.216, 11.578], [9.549, 5.746, 5.928], [3.293, 1.468, 11.39], [7.504, 6.365, 10.276], [5.148, 8.707, 6.036], [6.307, 1.23, 8.469], [0.181, 9.492, 7.622], [2.638, 9.044, 10.766], [8.233, 4.688, 13.105], [9.375, 8.155, 9.47], [4.382, 6.564, 10.594], [7.41, 5.045, 9.37], [5.132, 10.328, 6.292], [10.177, 3.543, 11.786], [1.743, 5.409, 6.092], [5.978, 4.854, 8.534], [1.952, 5.076, 11.048], [0.517, 6.892, 7.899], [3.407, 1.746, 9.788], [7.346, 8.968, 12.891], [0.481, 6.482, 6.325], [0.49, 7.967, 5.54], [2.345, 2.781, 5.607], [3.814, 0.568, 5.747], [6.097, 8.11, 13.248], [1.451, 8.834, 9.7], [2.436, 7.765, 11.763], [2.765, 4.144, 6.462], [6.256, 7.944, 6.967], [7.91, 3.897, 10.368], [7.941, 10.014, 16.595], [8.501, 5.274, 8.204], [4.793, 1.531, 12.052], [6.557, 0.323, 5.63], [7.849, 10.387, 6.56], [8.453, 8.743, 15.679], [8.497, 8.34, 11.871], [1.267, 0.123, 5.435], [1.051, 2.826, 9.732], [5.297, 0.058, 7.918], [2.272, 2.344, 8.778], [1.971, 1.234, 7.648], [5.749, 4.013, 7.144], [7.004, 6.656, 6.349], [8.058, 7.876, 10.389], [11.289, 1.741, 24.305], [3.381, -0.074, 21.012], [5.683, 1.474, 19.406], [1.782, 5.199, 20.582], [11.335, 0.027, 20.562], [4.891, 3.49, 24.732], [3.448, 6.989, 23.21], [6.039, 5.238, 24.298], [4.524, 3.473, 19.293], [5.095, 7.43, 17.583], [8.514, 6.982, 21.101], [11.287, 5.24, 24.314], [7.289, 5.239, 22.713], [7.331, -0.012, 24.679], [1.714, 1.86, 20.478], [3.177, 3.456, 20.99], [10.139, 6.992, 24.74], [5.764, 9.209, 19.555], [10.142, -0.003, 24.74], [11.162, 2.129, 18.628], [10.14, 3.489, 24.735], [6.038, 8.736, 24.304], [1.795, 8.733, 20.566], [2.038, 8.734, 22.728], [8.451, 3.543, 21.075], [9.752, 3.615, 18.797], [11.022, 8.364, 18.891], [2.082, 3.492, 24.678], [8.443, 5.314, 19.055], [5.712, 5.198, 18.984], [8.304, 2.106, 18.926], [4.566, 8.737, 22.916], [11.012, 5.396, 18.813], [3.191, 7.027, 21.057], [4.471, 6.865, 19.447], [9.818, 1.742, 22.916], [2.082, -0.01, 24.678], [8.704, 6.991, 23.206], [8.391, 9.298, 14.131], [4.89, 6.988, 24.73], [11.29, 8.74, 24.315], [7.103, 5.183, 20.566], [9.817, 8.743, 22.929], [4.563, 5.239, 22.915], [6.489, 8.807, 17.63], [2.045, 1.739, 22.722], [8.148, 8.29, 18.869], [8.101, -0.017, 20.969], [2.037, 5.243, 22.726], [4.569, 1.738, 22.921], [7.332, 3.495, 24.678], [7.264, 1.908, 20.625], [4.891, -0.013, 24.734], [7.266, 8.604, 20.703], [5.146, -0.241, 17.189], [3.15, 8.695, 18.977], [11.116, 3.564, 20.693], [8.705, -0.008, 23.212], [11.154, 6.93, 20.949], [9.816, 5.242, 22.925], [7.33, 6.985, 24.674], [9.784, 6.88, 19.46], [8.702, 3.492, 23.206], [4.237, 0.04, 19.157], [6.038, 1.739, 24.311], [5.977, 6.951, 20.795], [7.292, 1.745, 22.728], [9.396, 3.57, 16.863], [2.081, 6.991, 24.688], [7.292, 8.735, 22.721], [3.453, 3.488, 23.206], [3.454, -0.012, 23.207], [6.918, 1.966, 16.841], [9.813, 0.002, 18.458], [4.734, 3.249, 17.264], [5.938, 3.513, 20.794], [2.574, -0.039, 11.608], [5.612, 5.458, 16.169], [3.221, 5.249, 19.101], [2.253, 2.332, 16.472], [6.852, -0.072, 12.349], [2.05, 9.906, 15.372], [1.796, 7.95, 16.868], [9.81, 5.258, 15.014], [3.495, 6.664, 15.471], [3.138, 1.741, 18.95], [11.036, 9.024, 13.792], [4.352, 9.098, 14.786]]}, "run_times": ["melt and quench of 2 cells with the learned potential PET-MAD, 64 runs (160 atoms): 3,698 to 8,943 s each on 4 vCPUs (AMD EPYC, Intel Xeon).", "r²SCAN relaxation, 128 runs (160 atoms): 133 to 767 s each on 16 vCPUs (AMD EPYC, Intel Xeon).", "HSE06 single point, 4 runs (160 atoms): 456 to 1,087 s each on 16 vCPUs (AMD EPYC, Intel Xeon)."]}